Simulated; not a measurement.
{"formula": "CaMgSi2O6", "space_group": "C2/c", "property": "relaxed structure and ground state", "method": {"name": "BLYP", "program": "dft", "in_general": "The crystal is relaxed with density functional theory in a plane-wave PAW code, using BLYP, a GGA functional, with spin. DFT starts from a learned potential's guess (PET-MAD or PET-OMat) where that lies near the starting structure, and from the starting structure too where the guess goes far. A few collinear magnetic orders are tried wherever a moment survives, and the relaxation keeps the starting symmetry unless such an order lowers it. All this is at 0 K, for perfectly ordered crystals, without zero-point energy, spin–orbit coupling, a Hubbard U or long-range dispersion forces."}, "structure": {"cell": {"a": 9.981, "b": 9.101, "c": 5.382, "beta": 106.97}, "sites": [["Ca", "4e", 0, 0.2039, 0.25], ["Mg", "4e", 0, 0.5941, 0.25], ["Si", "8f", 0.2138, 0.0924, 0.7647], ["O", "8f", 0.1162, 0.4122, 0.1427], ["O", "8f", 0.1365, 0.2472, 0.6815], ["O", "8f", 0.1517, 0.0115, -0.0089]], "relaxed_in": "BLYP", "starting_structure": "a measured one from the Crystallography Open Database", "before_relaxation": {"space_group": "C2/c", "cell": {"a": 9.74, "b": 8.917, "c": 5.25, "beta": 105.87}, "sites": [["Ca", "4e", 0, 0.1985, 0.25], ["Mg", "4e", 0, 0.5919, 0.25], ["Si", "8f", 0.2138, 0.0932, 0.7706], ["O", "8f", 0.1155, 0.4131, 0.1419], ["O", "8f", 0.1391, 0.2502, 0.6822], ["O", "8f", 0.1493, 0.0174, 0.0046]]}}, "values": {"volume_Å3_per_atom": 11.69, "density_g_per_cm3": 3.08, "formation_energy_eV_per_atom": -3.031, "band_gap_eV": 4.97, "least_direct_gap_eV": 4.97, "magnetic_order": "none"}, "measured": ["Measured at an unlisted temperature: a = 9.740 Å, b = 8.917 Å, c = 5.250 Å and β = 105.87° (Thompson and Downs, American Mineralogist, 2007; COD 1000007). The relaxed volume is 6.6% larger. In the measured cell, the relaxed fractional coordinates put every atom within 0.10 Å of its measured place."], "notes_on_the_results": {"notes": ["Relaxed CaMgSi₂O₆: space group C2/c, 20 atoms in the primitive cell, 11.69 Å³ per atom, 3.08 g/cm³", "Neighbours: Ca has 8 O (6 at 2.36 to 2.58 and 2 at 2.92 Å). Mg has 6 O (4 at 2.09 and 2 at 2.19 Å) [MgO₆ octahedron, angles 82 to 94°]. Si has 4 O at 1.61 to 1.71 Å [SiO₄ tetrahedron, angles 103 to 119°]. O1 has 1 Si at 1.62 Å, 2 Mg at 2.09 and 2.19 Å and 1 Ca at 2.38 Å. O2 has 1 Si at 1.61 Å, 1 Mg at 2.09 Å and 1 Ca at 2.36 Å. O3 has 2 Si at 1.69 and 1.71 Å (138° apart) and 2 Ca at 2.58 and 2.92 Å. The shortest Ca–Si distance is 3.13 Å, Si–Si 3.17 Å, Mg–Mg 3.19 Å, Ca–Mg 3.26 Å and Mg–Si 3.26 Å.", "Formation energy: −3.031 eV per atom, from fcc Ca (space group Fm-3m), hcp Mg (space group P6_3/mmc), Si (space group Fd-3m) and O₂ molecules.", "Magnetism: no moments survive from a start with parallel spins.", "Band gap (BLYP): 4.97 eV, direct, at Γ."]}, "run_times": {"this_calculation": ["BLYP single point, 2 runs (20 atoms): 10 s (168 k-points) and 18 s (45 k-points, spin-polarised) on 4 vCPUs (AMD EPYC).", "BLYP relaxation (20 atoms, 45 k-points, 13 steps): 81 s on 4 vCPUs (AMD EPYC).", "BLYP single point with band energies (20 atoms, 40 k-points, bands at 96 k-points): 8 s on 16 vCPUs (Intel Xeon).", "BLYP single point with band energies (20 atoms, 40 k-points, bands at 5 k-points): 5 s on 4 vCPUs (AMD EPYC).", "Together these used 9.7 vCPU-minutes."]}}